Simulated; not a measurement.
{"material": "amorphous Al₂O₃ on Ge", "family": "amorphous insulators on silicon, germanium and other cubic channels", "design": {"channel": "Ge", "host": "Al", "guest": "Al", "share": 0.3, "nitrogen": 0}, "what": "one periodic stack of amorphous Al₂O₃ and Ge(001), with two interfaces", "formula": "Al60Ge88O106", "method": "A stack is periodic, with two abrupt interfaces on Ge(001), and has no native oxide, interlayer, hydrogen or fixed charge. The insulator has just enough extra anions to take the electrons of the faces' cut bonds. The insulator was melted and quenched between the faces by the learned potential PET-MAD, with every mass set to 25 u, under restraints that keep the channel whole, its back bonds free of anions, the anions apart and the film unpolarised. Then r²SCAN relaxed it for up to about eight steps at one k-point, with the channel's inner planes held, and lined up the two sides by the potentials at their atoms. The insulator's edges are medians over 6 cells of the glass alone, which PET-MAD quenched and r²SCAN relaxed. They are from PBE0 with 1/ε∞ of exact exchange, in one snapshot of PET-MAD's zero-point and 300 K vibrations. The channel's edges are HSE06's at r²SCAN's lattice, with the valence edge raised as spin–orbit coupling raises r²SCAN's. The code is our DFT code, but for the channel's lattice and spin–orbit shift and the glass's ε∞, which are VASP's.", "check_against_measurements": {"summary": "This method failed its check, against internal photoemission from one group on 12 channels and photoemission from seven groups on silicon. Between channels, a change in the insulator's conduction edge over the channel's valence edge was 0.68 eV off (root mean square), where 0.5 was allowed and predicting no change gives 0.70. A change of insulator was 0.69 eV off for electrons, against 0.64, and 0.87 for holes, against 0.92. Without silica, both were about twice as far off as predicting no change. Against internal photoemission, the conduction edges of insulators other than silica lay 0.5 eV too low on silicon, on average, and 0.5 eV too high on germanium. Barriers for holes were 0.7 eV too high on average, and Al₂O₃'s and HfO₂'s on silicon 0.9 to 2.3 eV too high. Nine of the alloy channels weren't compared, SiGe among them. The channel's gap, which the barrier for electrons subtracts, is unchecked, as are the density, the permittivity and the bonds.", "properties": {}}, "caveats": ["The potential feels no long-range field, and it sets where the ions near the interface end up, and so the interface's dipole. Melting eight pairs again in r²SCAN moved their mean barriers by up to 0.7 eV, and the standard errors leave that out.", "A stack has a gap if r²SCAN gives it over 0.3 eV at its one k-point. The others are averaged in, and the mean is unsound if they are the majority.", "By our own rule, a cell is partly crystallised if its cations' strongest Bragg peak is over half a perfect crystal's. Glassy ones have 0.15 to 0.4 of it, and some lie between.", "The hybrid's gaps of these glasses can miss those of real films by about 2 eV either way. Silica's is 9.9 eV against a measured 8.9 (Afanas'ev and Stesmans, 2000)."], "against_photoemission": "In this design's mean, the insulator's conduction edge over the channel's valence edge is 0.47 eV above one group's measured value, and the barrier for holes is 0.73 eV above what follows from that group's gap of the insulator.", "this_stack": {"electron_barrier_ev": 2.965, "hole_barrier_ev": 3.666, "r2scan_gap_at_one_k_point_ev": 0.064}, "mean_of_all_stacks": {"electron_barrier_ev": 2.698, "hole_barrier_ev": 3.934, "percent_with_a_gap": 90.0}, "partly_crystallised": false, "strongest_bragg_peak_of_the_cations": 0.305, "mean_atom_of_the_channel_faces": {"bonds_to_insulator_anions": 2.188, "bonds_to_insulator_cations": 0.125, "bonds_along_the_face": 0.0, "share_with_under_four_bonds": 0.062}, "largest_force_left_ev_angstrom": 0.147, "quench_ps": 13.8, "structure_from_learned_potential": {"lattice_angstrom": [[11.361, 0.0, 0.0], [0.0, 11.361, 0.0], [0.0, 0.0, 30.838]], "sites_fractional": [["Ge", 0.9914, 0.9955, 0.4522], ["Ge", 0.2803, 0.2713, 0.4607], ["Ge", 0.9803, 0.4781, 0.4547], ["Ge", 0.2276, 0.7343, 0.4621], ["Ge", 0.5278, 0.0191, 0.4654], ["Ge", 0.7324, 0.2442, 0.4673], ["Ge", 0.5024, 0.4832, 0.471], ["Ge", 0.7261, 0.7295, 0.4598], ["Ge", 0.1283, 0.3681, 0.4146], ["Ge", 0.3831, 0.121, 0.4173], ["Ge", 0.1261, 0.8728, 0.4123], ["Ge", 0.382, 0.6194, 0.4226], ["Ge", 0.6193, 0.3697, 0.4172], ["Ge", 0.858, 0.1263, 0.4155], ["Ge", 0.6214, 0.8763, 0.416], ["Ge", 0.8721, 0.6244, 0.4134], ["Ge", 0.9961, 0.2447, 0.3702], ["Ge", 0.2528, 0.0015, 0.3699], ["Ge", 0.9991, 0.7478, 0.3681], ["Ge", 0.2524, 0.5024, 0.3714], ["Ge", 0.4988, 0.2483, 0.3694], ["Ge", 0.7455, 0.9972, 0.3686], ["Ge", 0.4967, 0.747, 0.3715], ["Ge", 0.7443, 0.4973, 0.3699], ["Ge", 0.125, 0.125, 0.3224], ["Ge", 0.375, 0.375, 0.3224], ["Ge", 0.125, 0.625, 0.3224], ["Ge", 0.375, 0.875, 0.3224], ["Ge", 0.625, 0.125, 0.3224], ["Ge", 0.875, 0.375, 0.3224], ["Ge", 0.625, 0.625, 0.3224], ["Ge", 0.875, 0.875, 0.3224], ["Ge", 0.0, 0.0, 0.2763], ["Ge", 0.25, 0.25, 0.2763], ["Ge", 0.0, 0.5, 0.2763], ["Ge", 0.25, 0.75, 0.2763], ["Ge", 0.5, 0.0, 0.2763], ["Ge", 0.75, 0.25, 0.2763], ["Ge", 0.5, 0.5, 0.2763], ["Ge", 0.75, 0.75, 0.2763], ["Ge", 0.125, 0.375, 0.2303], ["Ge", 0.375, 0.125, 0.2303], ["Ge", 0.125, 0.875, 0.2303], ["Ge", 0.375, 0.625, 0.2303], ["Ge", 0.625, 0.375, 0.2303], ["Ge", 0.875, 0.125, 0.2303], ["Ge", 0.625, 0.875, 0.2303], ["Ge", 0.875, 0.625, 0.2303], ["Ge", 0.0, 0.25, 0.1842], ["Ge", 0.25, 0.0, 0.1842], ["Ge", 0.0, 0.75, 0.1842], ["Ge", 0.25, 0.5, 0.1842], ["Ge", 0.5, 0.25, 0.1842], ["Ge", 0.75, 0.0, 0.1842], ["Ge", 0.5, 0.75, 0.1842], ["Ge", 0.75, 0.5, 0.1842], ["Ge", 0.125, 0.125, 0.1382], ["Ge", 0.375, 0.375, 0.1382], ["Ge", 0.125, 0.625, 0.1382], ["Ge", 0.375, 0.875, 0.1382], ["Ge", 0.625, 0.125, 0.1382], ["Ge", 0.875, 0.375, 0.1382], ["Ge", 0.625, 0.625, 0.1382], ["Ge", 0.875, 0.875, 0.1382], ["Ge", 0.0125, 0.9937, 0.0891], ["Ge", 0.2561, 0.242, 0.0913], ["Ge", 0.0024, 0.5001, 0.0945], ["Ge", 0.259, 0.7423, 0.0895], ["Ge", 0.503, 0.9979, 0.0898], ["Ge", 0.7548, 0.2452, 0.0952], ["Ge", 0.5024, 0.5025, 0.0921], ["Ge", 0.748, 0.748, 0.092], ["Ge", 0.1196, 0.3659, 0.0518], ["Ge", 0.3845, 0.1257, 0.0407], ["Ge", 0.1422, 0.8653, 0.0377], ["Ge", 0.3973, 0.632, 0.0415], ["Ge", 0.6424, 0.3795, 0.0526], ["Ge", 0.8732, 0.1197, 0.0505], ["Ge", 0.6134, 0.856, 0.0445], ["Ge", 0.8819, 0.6243, 0.0492], ["Ge", 0.9816, 0.2576, 0.0065], ["Ge", 0.301, 0.9688, 0.9886], ["Ge", 0.9804, 0.7589, 0.9986], ["Ge", 0.2346, 0.5088, 0.0121], ["Ge", 0.5143, 0.2784, 0.0042], ["Ge", 0.7635, 0.9752, 0.0088], ["Ge", 0.5296, 0.7685, 0.9684], ["Ge", 0.7846, 0.4763, 0.004], ["O", 0.1066, 0.5686, 0.5774], ["Al", 0.3241, 0.3327, 0.5512], ["O", 0.9868, 0.6161, 0.7235], ["O", 0.4447, 0.4097, 0.9857], ["Al", 0.4096, 0.8529, 0.8152], ["O", 0.6707, 0.1621, 0.8698], ["Al", 0.3849, 0.9003, 0.6414], ["O", 0.0132, 0.1306, 0.7391], ["O", 0.4631, 0.2615, 0.5685], ["Al", 0.2165, 0.8179, 0.8795], ["O", 0.3751, 0.3755, 0.4893], ["O", 0.0103, 0.6488, 0.8322], ["Al", 0.7737, 0.1314, 0.7202], ["Al", 0.038, 0.29, 0.5937], ["O", 0.26, 0.3287, 0.7504], ["O", 0.5342, 0.488, 0.6672], ["O", 0.0148, 0.3409, 0.9], ["O", 0.6351, 0.6085, 0.4765], ["Al", 0.0062, 0.2428, 0.858], ["Al", 0.209, 0.4895, 0.6098], ["O", 0.6969, 0.0064, 0.8102], ["Al", 0.3956, 0.2517, 0.7703], ["Al", 0.9828, 0.968, 0.8672], ["Al", 0.2087, 0.8559, 0.5643], ["Al", 0.8725, 0.8294, 0.5361], ["Al", 0.0213, 0.1476, 0.6774], ["Al", 0.5698, 0.2251, 0.9054], ["Al", 0.7152, 0.9793, 0.601], ["O", 0.629, 0.0977, 0.7178], ["O", 0.6022, 0.8632, 0.5884], ["O", 0.2344, 0.2648, 0.9088], ["Al", 0.9892, 0.9826, 0.7592], ["Al", 0.0176, 0.5057, 0.7594], ["Al", 0.2118, 0.3723, 0.8026], ["O", 0.3249, 0.9165, 0.8615], ["O", 0.6843, 0.7921, 0.934], ["Al", 0.9674, 0.4269, 0.6709], ["Al", 0.4831, 0.8465, 0.5509], ["O", 0.7247, 0.5531, 0.9599], ["O", 0.246, 0.2238, 0.5164], ["Al", 0.5639, 0.0692, 0.8375], ["O", 0.8664, 0.3681, 0.4717], ["O", 0.0195, 0.1588, 0.5625], ["O", 0.1014, 0.8525, 0.6051], ["O", 0.6282, 0.1251, 0.4846], ["O", 0.8133, 0.2678, 0.7475], ["O", 0.075, 0.2933, 0.8096], ["O", 0.5522, 0.4728, 0.5284], ["Al", 0.5234, 0.0711, 0.7558], ["O", 0.1507, 0.9899, 0.5467], ["Al", 0.6504, 0.5174, 0.6318], ["O", 0.2464, 0.4622, 0.9509], ["Al", 0.6013, 0.3403, 0.5578], ["O", 0.2542, 0.6967, 0.8443], ["Al", 0.7309, 0.8791, 0.7769], ["O", 0.6594, 0.3831, 0.6066], ["O", 0.1542, 0.6303, 0.9901], ["O", 0.0722, 0.0489, 0.6363], ["O", 0.4739, 0.6985, 0.5356], ["O", 0.3532, 0.8538, 0.5873], ["O", 0.2619, 0.0352, 0.9371], ["O", 0.8222, 0.4691, 0.6994], ["O", 0.8608, 0.0903, 0.6749], ["Al", 0.6998, 0.9401, 0.9128], ["O", 0.8088, 0.7585, 0.7944], ["O", 0.4876, 0.7369, 0.8353], ["Al", 0.8482, 0.928, 0.6857], ["O", 0.8906, 0.8881, 0.9977], ["O", 0.1522, 0.5167, 0.785], ["Al", 0.7972, 0.0893, 0.8407], ["Al", 0.15, 0.1446, 0.9273], ["O", 0.3373, 0.4805, 0.5698], ["Al", 0.4001, 0.6208, 0.8503], ["O", 0.4379, 0.9199, 0.9599], ["O", 0.9822, 0.2799, 0.6483], ["O", 0.5925, 0.2264, 0.96], ["O", 0.4481, 0.6203, 0.7275], ["O", 0.9801, 0.5138, 0.5105], ["Al", 0.3995, 0.5684, 0.6756], ["O", 0.0091, 0.9294, 0.698], ["O", 0.7269, 0.9, 0.6507], ["O", 0.5639, 0.9572, 0.885], ["O", 0.4878, 0.8052, 0.6685], ["O", 0.9508, 0.9982, 0.8139], ["Al", 0.3541, 0.2568, 0.8732], ["O", 0.6565, 0.5068, 0.77], ["O", 0.2053, 0.7512, 0.5225], ["Al", 0.2299, 0.8507, 0.7304], ["Al", 0.332, 0.1277, 0.6789], ["O", 0.8325, 0.9815, 0.8843], ["Al", 0.4047, 0.4494, 0.9333], ["O", 0.4777, 0.9806, 0.8005], ["O", 0.1091, 0.5883, 0.902], ["O", 0.1579, 0.7665, 0.6896], ["O", 0.4672, 0.348, 0.8966], ["O", 0.3283, 0.4309, 0.6799], ["O", 0.1235, 0.4559, 0.6596], ["O", 0.5261, 0.1846, 0.7971], ["Al", 0.0201, 0.7656, 0.718], ["Al", 0.5058, 0.5046, 0.7673], ["O", 0.8276, 0.9718, 0.7426], ["O", 0.9307, 0.7093, 0.9451], ["O", 0.6089, 0.8419, 0.7462], ["O", 0.9365, 0.3932, 0.5744], ["O", 0.4172, 0.509, 0.8129], ["O", 0.7082, 0.023, 0.96], ["Al", 0.8572, 0.6324, 0.8182], ["O", 0.0991, 0.8603, 0.763], ["Al", 0.4259, 0.6039, 0.579], ["Al", 0.1218, 0.9066, 0.6577], ["Al", 0.1476, 0.4098, 0.9058], ["O", 0.0849, 0.1108, 0.4702], ["O", 0.3383, 0.6244, 0.6282], ["Al", 0.0211, 0.0049, 0.585], ["O", 0.0747, 0.1722, 0.9745], ["O", 0.2701, 0.9469, 0.6817], ["O", 0.8819, 0.492, 0.7888], ["O", 0.3161, 0.2607, 0.8204], ["Al", 0.2295, 0.632, 0.9369], ["O", 0.7347, 0.7679, 0.5181], ["O", 0.2488, 0.7817, 0.9323], ["Al", 0.503, 0.1609, 0.6123], ["O", 0.7243, 0.302, 0.5239], ["O", 0.8817, 0.2124, 0.8265], ["Al", 0.4888, 0.7708, 0.7281], ["O", 0.6395, 0.1085, 0.5988], ["O", 0.8747, 0.7735, 0.6946], ["O", 0.0588, 0.8382, 0.881], ["O", 0.8884, 0.3699, 0.9841], ["O", 0.4508, 0.2331, 0.6597], ["Al", 0.0833, 0.6353, 0.5255], ["O", 0.3815, 0.5861, 0.9082], ["O", 0.1221, 0.6206, 0.4685], ["O", 0.4432, 0.1321, 0.8858], ["O", 0.3864, 0.1218, 0.7333], ["O", 0.0272, 0.3722, 0.7282], ["O", 0.7048, 0.6501, 0.6589], ["Al", 0.1495, 0.5825, 0.8373], ["O", 0.9581, 0.7092, 0.5513], ["Al", 0.8455, 0.4124, 0.5281], ["O", 0.7813, 0.5441, 0.5529], ["Al", 0.1279, 0.1262, 0.5228], ["Al", 0.4677, 0.3609, 0.6869], ["O", 0.8337, 0.6454, 0.877], ["O", 0.1933, 0.2031, 0.6805], ["O", 0.0565, 0.102, 0.8836], ["Al", 0.4139, 0.9816, 0.9042], ["O", 0.2163, 0.4461, 0.8562], ["O", 0.4039, 0.0492, 0.6319], ["Al", 0.7729, 0.426, 0.7518], ["Al", 0.6428, 0.6155, 0.537], ["Al", 0.6297, 0.7776, 0.6387], ["O", 0.9184, 0.5581, 0.6376], ["O", 0.4857, 0.3617, 0.7426], ["Al", 0.9887, 0.6886, 0.8893], ["Al", 0.9376, 0.5608, 0.581], ["O", 0.9359, 0.907, 0.494], ["O", 0.8645, 0.9458, 0.5777], ["O", 0.3595, 0.8241, 0.758], ["Al", 0.8468, 0.6238, 0.6835], ["O", 0.1907, 0.3332, 0.5882], ["Al", 0.1954, 0.3558, 0.6988], ["Al", 0.7782, 0.6695, 0.9293], ["O", 0.4662, 0.9513, 0.5112], ["O", 0.5802, 0.6204, 0.5955], ["Al", 0.9641, 0.2535, 0.7705]]}, "structure_after_r2scan": {"lattice_angstrom": [[11.361, 0.0, 0.0], [0.0, 11.361, 0.0], [0.0, 0.0, 30.838]], "sites_fractional": [["Ge", 0.9862, 0.996, 0.4507], ["Ge", 0.2727, 0.2718, 0.4582], ["Ge", 0.9766, 0.4789, 0.4523], ["Ge", 0.2212, 0.7354, 0.4611], ["Ge", 0.521, 0.02, 0.4633], ["Ge", 0.7282, 0.2451, 0.4646], ["Ge", 0.4948, 0.4788, 0.4667], ["Ge", 0.7198, 0.7317, 0.4584], ["Ge", 0.1242, 0.3702, 0.4129], ["Ge", 0.3782, 0.1225, 0.4163], ["Ge", 0.1239, 0.8752, 0.4116], ["Ge", 0.3778, 0.6227, 0.4224], ["Ge", 0.6177, 0.3709, 0.4148], ["Ge", 0.8555, 0.127, 0.4141], ["Ge", 0.6181, 0.8784, 0.4147], ["Ge", 0.8685, 0.6276, 0.4133], ["Ge", 0.9948, 0.2439, 0.3692], ["Ge", 0.2517, 0.0012, 0.3688], ["Ge", 0.9983, 0.7476, 0.3678], ["Ge", 0.2518, 0.5031, 0.3707], ["Ge", 0.4977, 0.2474, 0.3683], ["Ge", 0.7445, 0.9971, 0.3676], ["Ge", 0.4952, 0.7465, 0.3707], ["Ge", 0.7443, 0.4981, 0.369], ["Ge", 0.125, 0.125, 0.3224], ["Ge", 0.375, 0.375, 0.3224], ["Ge", 0.125, 0.625, 0.3224], ["Ge", 0.375, 0.875, 0.3224], ["Ge", 0.625, 0.125, 0.3224], ["Ge", 0.875, 0.375, 0.3224], ["Ge", 0.625, 0.625, 0.3224], ["Ge", 0.875, 0.875, 0.3224], ["Ge", 0.0, 0.0, 0.2763], ["Ge", 0.25, 0.25, 0.2763], ["Ge", 0.0, 0.5, 0.2763], ["Ge", 0.25, 0.75, 0.2763], ["Ge", 0.5, 0.0, 0.2763], ["Ge", 0.75, 0.25, 0.2763], ["Ge", 0.5, 0.5, 0.2763], ["Ge", 0.75, 0.75, 0.2763], ["Ge", 0.125, 0.375, 0.2303], ["Ge", 0.375, 0.125, 0.2303], ["Ge", 0.125, 0.875, 0.2303], ["Ge", 0.375, 0.625, 0.2303], ["Ge", 0.625, 0.375, 0.2303], ["Ge", 0.875, 0.125, 0.2303], ["Ge", 0.625, 0.875, 0.2303], ["Ge", 0.875, 0.625, 0.2303], ["Ge", 0.0, 0.25, 0.1842], ["Ge", 0.25, 0.0, 0.1842], ["Ge", 0.0, 0.75, 0.1842], ["Ge", 0.25, 0.5, 0.1842], ["Ge", 0.5, 0.25, 0.1842], ["Ge", 0.75, 0.0, 0.1842], ["Ge", 0.5, 0.75, 0.1842], ["Ge", 0.75, 0.5, 0.1842], ["Ge", 0.125, 0.125, 0.1382], ["Ge", 0.375, 0.375, 0.1382], ["Ge", 0.125, 0.625, 0.1382], ["Ge", 0.375, 0.875, 0.1382], ["Ge", 0.625, 0.125, 0.1382], ["Ge", 0.875, 0.375, 0.1382], ["Ge", 0.625, 0.625, 0.1382], ["Ge", 0.875, 0.875, 0.1382], ["Ge", 0.0111, 0.9952, 0.0888], ["Ge", 0.2544, 0.2436, 0.091], ["Ge", 0.0013, 0.5017, 0.0942], ["Ge", 0.2569, 0.7474, 0.088], ["Ge", 0.4975, 0.0036, 0.0901], ["Ge", 0.7527, 0.2475, 0.0952], ["Ge", 0.5036, 0.5031, 0.091], ["Ge", 0.748, 0.7471, 0.0921], ["Ge", 0.1193, 0.3685, 0.0507], ["Ge", 0.3826, 0.1314, 0.039], ["Ge", 0.1364, 0.8664, 0.0355], ["Ge", 0.391, 0.6283, 0.0397], ["Ge", 0.64, 0.3783, 0.0505], ["Ge", 0.8754, 0.1265, 0.05], ["Ge", 0.6255, 0.875, 0.0468], ["Ge", 0.8792, 0.6243, 0.0477], ["Ge", 0.9809, 0.2633, 0.0055], ["Ge", 0.2916, 0.9774, 0.9888], ["Ge", 0.9715, 0.7639, 0.9973], ["Ge", 0.2279, 0.5116, 0.0098], ["Ge", 0.5085, 0.2832, 0.0017], ["Ge", 0.7681, 0.9875, 0.0066], ["Ge", 0.5276, 0.7899, 0.9794], ["Ge", 0.7818, 0.4758, 0.0027], ["O", 0.0989, 0.5709, 0.5756], ["Al", 0.3144, 0.3329, 0.5505], ["O", 0.9752, 0.621, 0.7202], ["O", 0.4357, 0.4117, 0.9825], ["Al", 0.395, 0.8598, 0.8131], ["O", 0.658, 0.1647, 0.8674], ["Al", 0.3701, 0.9079, 0.6401], ["O", 0.0003, 0.1349, 0.7382], ["O", 0.4543, 0.2627, 0.5654], ["Al", 0.2034, 0.8217, 0.878], ["O", 0.3696, 0.3763, 0.4845], ["O", 0.9944, 0.6537, 0.8319], ["Al", 0.7602, 0.1376, 0.7193], ["Al", 0.0309, 0.2918, 0.5941], ["O", 0.2473, 0.3391, 0.7485], ["O", 0.5197, 0.4956, 0.6627], ["O", 0.0034, 0.3462, 0.8979], ["O", 0.6259, 0.6121, 0.4732], ["Al", 0.9928, 0.2462, 0.8567], ["Al", 0.2012, 0.4926, 0.6083], ["O", 0.683, 0.0098, 0.8083], ["Al", 0.3823, 0.2609, 0.7683], ["Al", 0.9683, 0.9709, 0.8669], ["Al", 0.1942, 0.8595, 0.5628], ["Al", 0.8637, 0.8298, 0.5338], ["Al", 0.0072, 0.1527, 0.6766], ["Al", 0.558, 0.229, 0.9028], ["Al", 0.7027, 0.9833, 0.5973], ["O", 0.6162, 0.1025, 0.7161], ["O", 0.5884, 0.8644, 0.5872], ["O", 0.2231, 0.2667, 0.906], ["Al", 0.9748, 0.9874, 0.7587], ["Al", 0.0031, 0.513, 0.7574], ["Al", 0.1971, 0.3782, 0.8009], ["O", 0.3117, 0.9208, 0.8595], ["O", 0.6602, 0.7913, 0.9367], ["Al", 0.9542, 0.4333, 0.6693], ["Al", 0.4675, 0.849, 0.5495], ["O", 0.7164, 0.5511, 0.959], ["O", 0.2365, 0.2292, 0.5142], ["Al", 0.55, 0.0735, 0.8358], ["O", 0.863, 0.367, 0.4687], ["O", 0.0096, 0.1637, 0.561], ["O", 0.0854, 0.8588, 0.6031], ["O", 0.6233, 0.1271, 0.48], ["O", 0.8007, 0.2748, 0.7459], ["O", 0.0614, 0.2976, 0.8082], ["O", 0.5515, 0.4647, 0.5217], ["Al", 0.5095, 0.0807, 0.7541], ["O", 0.1363, 0.9926, 0.5439], ["Al", 0.634, 0.522, 0.6264], ["O", 0.2377, 0.4661, 0.9478], ["Al", 0.5962, 0.3361, 0.5547], ["O", 0.2406, 0.7009, 0.8425], ["Al", 0.7164, 0.883, 0.775], ["O", 0.6501, 0.385, 0.6034], ["O", 0.1481, 0.6331, 0.9882], ["O", 0.0586, 0.0557, 0.6346], ["O", 0.4399, 0.707, 0.5317], ["O", 0.3375, 0.864, 0.5861], ["O", 0.2575, 0.0386, 0.9356], ["O", 0.8081, 0.4765, 0.6972], ["O", 0.848, 0.0975, 0.6743], ["Al", 0.6841, 0.941, 0.9125], ["O", 0.7952, 0.7634, 0.7926], ["O", 0.4729, 0.7413, 0.8306], ["Al", 0.8353, 0.9355, 0.6844], ["O", 0.8891, 0.8973, 0.9921], ["O", 0.1356, 0.5227, 0.7841], ["Al", 0.7842, 0.0906, 0.8392], ["Al", 0.1417, 0.1459, 0.9252], ["O", 0.3266, 0.4817, 0.5654], ["Al", 0.3871, 0.6257, 0.8475], ["O", 0.4285, 0.9184, 0.9604], ["O", 0.9686, 0.2847, 0.6474], ["O", 0.5839, 0.2295, 0.957], ["O", 0.4343, 0.6256, 0.7246], ["O", 0.9815, 0.5071, 0.5084], ["Al", 0.3856, 0.5757, 0.6725], ["O", 0.9943, 0.9337, 0.6955], ["O", 0.7162, 0.912, 0.6484], ["O", 0.5501, 0.9591, 0.884], ["O", 0.4727, 0.812, 0.667], ["O", 0.9358, 0.0005, 0.8135], ["Al", 0.3429, 0.2602, 0.8705], ["O", 0.6419, 0.5135, 0.7672], ["O", 0.1902, 0.7564, 0.5204], ["Al", 0.2149, 0.8571, 0.7285], ["Al", 0.319, 0.1359, 0.6769], ["O", 0.8167, 0.9809, 0.8832], ["Al", 0.3956, 0.4539, 0.9306], ["O", 0.4654, 0.9856, 0.7978], ["O", 0.097, 0.5941, 0.9004], ["O", 0.1443, 0.7732, 0.6874], ["O", 0.4559, 0.3515, 0.8935], ["O", 0.314, 0.4382, 0.6766], ["O", 0.1096, 0.4602, 0.6569], ["O", 0.5121, 0.1917, 0.7954], ["Al", 0.0049, 0.7708, 0.7152], ["Al", 0.4916, 0.5107, 0.7648], ["O", 0.8146, 0.9766, 0.7414], ["O", 0.9167, 0.7105, 0.9445], ["O", 0.5998, 0.8421, 0.742], ["O", 0.932, 0.3943, 0.5732], ["O", 0.4038, 0.5131, 0.8103], ["O", 0.6962, 0.0235, 0.9592], ["Al", 0.8424, 0.6387, 0.8175], ["O", 0.084, 0.866, 0.7607], ["Al", 0.411, 0.6077, 0.5742], ["Al", 0.1075, 0.9128, 0.6558], ["Al", 0.137, 0.4126, 0.904], ["O", 0.0753, 0.1144, 0.469], ["O", 0.3252, 0.6266, 0.624], ["Al", 0.0089, 0.0097, 0.5833], ["O", 0.0682, 0.1738, 0.9725], ["O", 0.2552, 0.9545, 0.6801], ["O", 0.8676, 0.4997, 0.7868], ["O", 0.3019, 0.2659, 0.8181], ["Al", 0.2199, 0.6363, 0.9349], ["O", 0.7263, 0.7652, 0.5167], ["O", 0.2388, 0.786, 0.9303], ["Al", 0.4919, 0.1656, 0.6106], ["O", 0.723, 0.2973, 0.5218], ["O", 0.8688, 0.2144, 0.825], ["Al", 0.4742, 0.7759, 0.7269], ["O", 0.6267, 0.1124, 0.5947], ["O", 0.8581, 0.7783, 0.6919], ["O", 0.0457, 0.8421, 0.8805], ["O", 0.8851, 0.3709, 0.9816], ["O", 0.4368, 0.242, 0.6563], ["Al", 0.0762, 0.6349, 0.5234], ["O", 0.374, 0.5919, 0.9057], ["O", 0.1159, 0.6216, 0.466], ["O", 0.4317, 0.1347, 0.8829], ["O", 0.3737, 0.1309, 0.731], ["O", 0.014, 0.3788, 0.7265], ["O", 0.6894, 0.6576, 0.6521], ["Al", 0.1342, 0.5874, 0.8367], ["O", 0.9487, 0.7079, 0.5476], ["Al", 0.8452, 0.4072, 0.5259], ["O", 0.7798, 0.5397, 0.5478], ["Al", 0.1179, 0.1314, 0.5216], ["Al", 0.4541, 0.3691, 0.6838], ["O", 0.8161, 0.6541, 0.8764], ["O", 0.1799, 0.2098, 0.6789], ["O", 0.0439, 0.1049, 0.8824], ["Al", 0.4006, 0.984, 0.9033], ["O", 0.2035, 0.4514, 0.8545], ["O", 0.3926, 0.0557, 0.6308], ["Al", 0.759, 0.4332, 0.7499], ["Al", 0.6434, 0.6052, 0.5327], ["Al", 0.6179, 0.7931, 0.6399], ["O", 0.9048, 0.5626, 0.6348], ["O", 0.4725, 0.3686, 0.7394], ["Al", 0.974, 0.693, 0.8889], ["Al", 0.931, 0.5609, 0.5788], ["O", 0.9207, 0.9031, 0.4892], ["O", 0.8526, 0.9494, 0.574], ["O", 0.3449, 0.8305, 0.7557], ["Al", 0.8301, 0.6295, 0.6796], ["O", 0.1835, 0.3337, 0.5878], ["Al", 0.1813, 0.3627, 0.6971], ["Al", 0.7634, 0.6718, 0.9295], ["O", 0.4612, 0.9564, 0.5099], ["O", 0.5671, 0.6111, 0.5856], ["Al", 0.951, 0.2591, 0.7691]]}, "definitions": "The barrier for holes is the channel's valence edge less the insulator's, and that for electrons is the insulator's conduction edge less the channel's. By our own rule, the glass's valence edge passes over one filled level for every 20 anions, which in oxides usually puts it 0.2 to 0.7 eV under the highest, and with nitrogen can put it further. Its conduction edge passes over up to as many empty levels that are spread over fewer than ten atoms.", "run_times": ["r²SCAN and HSE06 on the channel's crystal in our DFT code (8 atoms): 44 s on 16 vCPUs (Intel Xeon).", "melt, quench and vibrations of the glass with PET-MAD, 6 runs (125 atoms): 1,840 to 2,189 s each on 4 vCPUs (Intel Xeon).", "r²SCAN relaxation of the glass in our DFT code, 6 runs (125 atoms): 111 to 282 s each on 16 vCPUs (AMD EPYC, Intel Xeon).", "levels of the glass in our DFT code, once with HSE06 and twice with dielectric-dependent PBE0, 6 runs (125 atoms): 141 to 354 s each on 16 vCPUs (AMD EPYC, Intel Xeon).", "melt and quench of the insulator on the channel with PET-MAD, 10 runs (254 atoms): 666 to 2,299 s each on 16 vCPUs (AMD EPYC, Intel Xeon).", "r²SCAN relaxation of the stack in our DFT code, 10 runs (254 atoms): 163 to 1,017 s each on 16 vCPUs (AMD EPYC, Intel Xeon)."]}